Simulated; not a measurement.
{"material": "amorphous Si₀.₉Ge₀.₁O₂ on 4H-SiC", "family": "amorphous insulators on GaN and silicon carbide", "design": {"channel": "4H-SiC", "host": "Si", "guest": "Ge", "share": 0.1, "nitrogen": 0}, "what": "one periodic stack of amorphous Si₀.₉Ge₀.₁O₂ and 4H-SiC(0001), with two interfaces", "formula": "C120Ge4H24O84Si152", "method": "Quenched from the melt with the learned potential PET-MAD, and partly relaxed in r²SCAN with the channel's inner planes held. The barriers use this stack's line-up, HSE06 edges for the channel, and dielectric-dependent PBE0 edges for the vibrating glass. The channel is two mirrored halves, whose backs are capped with hydrogen and face each other across a gap.", "check_against_measurements": {"summary": "Barriers for holes were compared with 18 photoemission values from three groups, mostly of simple oxides on GaN. A change of insulator within one group's values was 0.63 eV off, against 1.03 eV for predicting no change, but among the metal oxides alone it was hardly better than predicting no change. Barriers for electrons failed the same check (1.6 eV off, no better than no change), and oxynitrides, the interface's own dipole and the other properties are unchecked.", "properties": {"barrier for holes": {"bar": "missed, with an error in a change of 0.63 eV, where 0.5 was allowed and predicting no change gives 1.03", "least_change_taken_as_resolved": "0.65 eV"}}, "failed": {"barrier for electrons": "an error in a change of 1.63 eV, against a bar of 0.50 and 1.60 for predicting no change"}}, "known_limit": "Against 12 measured cases on GaN and SiC, ten of this method's conduction edges were within about 0.8 eV, as often high as low. MgO's was about 3 eV too low, and that of an oxide of Al and Ti 1.5 eV too high. So a change in the barrier for electrons between insulators was no better than predicting none.", "caveats": ["By our own rule, a cell is partly crystallised if its cations' strongest Bragg peak is over half a perfect crystal's. Glassy ones have 0.15 to 0.4 of it, and some lie between.", "The hybrid's gaps of these glasses can miss those of real films by about 2 eV either way. Silica's is 9.9 eV against a measured 8.9 (Afanas'ev and Stesmans, 2000), and MgO's barriers on GaN are 2.3 eV for holes and 0.1 for electrons, against a measured 1.2 and 2.8 (Supardan and colleagues, 2019)."], "against_photoemission": "This very pair wasn't compared. In the check's SiO₂ on 4H-SiC, the insulator's conduction edge over the channel's valence edge is 0.13 eV above one group's measured value, and the barrier for holes is 0.88 eV above one group's measured value. This design may miss by another amount.", "quench_ps": 13.8, "partly_crystallised": false, "strongest_bragg_peak_of_the_cations": 0.251, "barriers_ev": {"electrons": 1.614, "holes": 4.494}, "r2scan_gap_at_one_k_point_ev": 1.316, "largest_force_left_ev_angstrom": 0.032, "structure_from_learned_potential": {"lattice_angstrom": [[9.228, 5.328, 0.0], [-9.228, 5.328, 0.0], [0.0, 0.0, 44.722]], "sites_fractional": [["Si", 0.9983, 0.4985, 0.6142], ["Si", 0.1722, 0.845, 0.6147], ["Si", 0.9984, 0.013, 0.6135], ["Si", 0.1687, 0.3429, 0.6132], ["Si", 0.336, 0.6686, 0.6148], ["Si", 0.3295, 0.1674, 0.6147], ["Si", 0.5019, 0.5083, 0.6144], ["Si", 0.6717, 0.8386, 0.6123], ["Si", 0.4996, 0.0044, 0.6117], ["Si", 0.6657, 0.3356, 0.6123], ["Si", 0.8409, 0.6714, 0.6136], ["Si", 0.8271, 0.1686, 0.6115], ["C", 0.1673, 0.6703, 0.6015], ["C", 0.3349, 0.0056, 0.5981], ["C", 0.1674, 0.1744, 0.5993], ["C", 0.336, 0.5054, 0.5987], ["C", 0.5006, 0.8352, 0.5997], ["C", 0.4983, 0.338, 0.6007], ["C", 0.6711, 0.6699, 0.5995], ["C", 0.8323, 0.0053, 0.5977], ["C", 0.6645, 0.1702, 0.5967], ["C", 0.8349, 0.5023, 0.5992], ["C", 0.0028, 0.8432, 0.6001], ["C", 0.9987, 0.3345, 0.5987], ["Si", 0.1669, 0.6674, 0.5578], ["Si", 0.3334, 0.0011, 0.5565], ["Si", 0.1668, 0.168, 0.557], ["Si", 0.3339, 0.5008, 0.5567], ["Si", 0.4996, 0.8332, 0.5569], ["Si", 0.4991, 0.334, 0.5574], ["Si", 0.6675, 0.6668, 0.557], ["Si", 0.8333, 0.0008, 0.5561], ["Si", 0.6662, 0.1672, 0.5557], ["Si", 0.8338, 0.5002, 0.5568], ["Si", 0.0006, 0.8355, 0.5573], ["Si", 0.9998, 0.3334, 0.5566], ["C", 0.1667, 0.5, 0.5425], ["C", 0.3333, 0.8333, 0.5425], ["C", 0.1667, 1.0, 0.5425], ["C", 0.3333, 0.3333, 0.5425], ["C", 0.5, 0.6667, 0.5425], ["C", 0.5, 0.1667, 0.5425], ["C", 0.6667, 0.5, 0.5425], ["C", 0.8333, 0.8333, 0.5425], ["C", 0.6667, 1.0, 0.5425], ["C", 0.8333, 0.3333, 0.5425], ["C", 0.0, 0.6667, 0.5425], ["C", 0.0, 0.1667, 0.5425], ["Si", 0.1667, 0.5, 0.5002], ["Si", 0.3333, 0.8333, 0.5002], ["Si", 0.1667, 1.0, 0.5002], ["Si", 0.3333, 0.3333, 0.5002], ["Si", 0.5, 0.6667, 0.5002], ["Si", 0.5, 0.1667, 0.5002], ["Si", 0.6667, 0.5, 0.5002], ["Si", 0.8333, 0.8333, 0.5002], ["Si", 0.6667, 1.0, 0.5002], ["Si", 0.8333, 0.3333, 0.5002], ["Si", 0.0, 0.6667, 0.5002], ["Si", 0.0, 0.1667, 0.5002], ["C", 0.1667, 0.6667, 0.4861], ["C", 0.3333, 0.0, 0.4861], ["C", 0.1667, 0.1667, 0.4861], ["C", 0.3333, 0.5, 0.4861], ["C", 0.5, 0.8333, 0.4861], ["C", 0.5, 0.3333, 0.4861], ["C", 0.6667, 0.6667, 0.4861], ["C", 0.8333, 0.0, 0.4861], ["C", 0.6667, 0.1667, 0.4861], ["C", 0.8333, 0.5, 0.4861], ["C", 0.0, 0.8333, 0.4861], ["C", 0.0, 0.3333, 0.4861], ["Si", 0.1667, 0.6667, 0.4439], ["Si", 0.3333, 0.0, 0.4439], ["Si", 0.1667, 0.1667, 0.4439], ["Si", 0.3333, 0.5, 0.4439], ["Si", 0.5, 0.8333, 0.4439], ["Si", 0.5, 0.3333, 0.4439], ["Si", 0.6667, 0.6667, 0.4439], ["Si", 0.8333, 0.0, 0.4439], ["Si", 0.6667, 0.1667, 0.4439], ["Si", 0.8333, 0.5, 0.4439], ["Si", 0.0, 0.8333, 0.4439], ["Si", 0.0, 0.3333, 0.4439], ["C", 1.0, 0.5, 0.4299], ["C", 0.1667, 0.8333, 0.4299], ["C", 0.0, 0.0, 0.4299], ["C", 0.1667, 0.3333, 0.4299], ["C", 0.3333, 0.6667, 0.4299], ["C", 0.3333, 0.1667, 0.4299], ["C", 0.5, 0.5, 0.4299], ["C", 0.6667, 0.8333, 0.4299], ["C", 0.5, 1.0, 0.4299], ["C", 0.6667, 0.3333, 0.4299], ["C", 0.8333, 0.6667, 0.4299], ["C", 0.8333, 0.1667, 0.4299], ["Si", 1.0, 0.5, 0.3876], ["Si", 0.1667, 0.8333, 0.3876], ["Si", 0.0, 0.0, 0.3876], ["Si", 0.1667, 0.3333, 0.3876], ["Si", 0.3333, 0.6667, 0.3876], ["Si", 0.3333, 0.1667, 0.3876], ["Si", 0.5, 0.5, 0.3876], ["Si", 0.6667, 0.8333, 0.3876], ["Si", 0.5, 1.0, 0.3876], ["Si", 0.6667, 0.3333, 0.3876], ["Si", 0.8333, 0.6667, 0.3876], ["Si", 0.8333, 0.1667, 0.3876], ["C", 0.1667, 0.6667, 0.3735], ["C", 0.3333, 0.0, 0.3735], ["C", 0.1667, 0.1667, 0.3735], ["C", 0.3333, 0.5, 0.3735], ["C", 0.5, 0.8333, 0.3735], ["C", 0.5, 0.3333, 0.3735], ["C", 0.6667, 0.6667, 0.3735], ["C", 0.8333, 0.0, 0.3735], ["C", 0.6667, 0.1667, 0.3735], ["C", 0.8333, 0.5, 0.3735], ["C", 0.0, 0.8333, 0.3735], ["C", 0.0, 0.3333, 0.3735], ["H", 0.1667, 0.6667, 0.3495], ["H", 0.3333, 0.0, 0.3495], ["H", 0.1667, 0.1667, 0.3495], ["H", 0.3333, 0.5, 0.3495], ["H", 0.5, 0.8333, 0.3495], ["H", 0.5, 0.3333, 0.3495], ["H", 0.6667, 0.6667, 0.3495], ["H", 0.8333, 0.0, 0.3495], ["H", 0.6667, 0.1667, 0.3495], ["H", 0.8333, 0.5, 0.3495], ["H", 0.0, 0.8333, 0.3495], ["H", 0.0, 0.3333, 0.3495], ["Si", 0.0011, 0.5058, 0.0025], ["Si", 0.1754, 0.8286, 0.999], ["Si", 0.9996, 0.0033, 0.9973], ["Si", 0.1618, 0.3291, 0.9986], ["Si", 0.3296, 0.6588, 0.0032], ["Si", 0.3418, 0.1649, 1.0], ["Si", 0.4951, 0.4927, 0.9983], ["Si", 0.6638, 0.8366, 0.0005], ["Si", 0.4994, 0.9995, 0.0034], ["Si", 0.6679, 0.3345, 0.0044], ["Si", 0.8304, 0.6609, 0.9993], ["Si", 0.8302, 0.1736, 0.9989], ["C", 0.1678, 0.6662, 0.0164], ["C", 0.3313, 0.9969, 0.0152], ["C", 0.1693, 0.1653, 0.012], ["C", 0.3309, 0.4923, 0.014], ["C", 0.4968, 0.8302, 0.0153], ["C", 0.5001, 0.3338, 0.0151], ["C", 0.664, 0.6653, 0.0119], ["C", 0.8342, 0.0045, 0.0126], ["C", 0.6667, 0.1661, 0.016], ["C", 0.8342, 0.502, 0.0164], ["C", 0.0023, 0.833, 0.0101], ["C", 0.9994, 0.3349, 0.0135], ["Si", 0.1668, 0.6671, 0.0575], ["Si", 0.3322, 0.9992, 0.0569], ["Si", 0.1671, 0.1663, 0.0554], ["Si", 0.3328, 0.4977, 0.0563], ["Si", 0.4995, 0.8328, 0.0571], ["Si", 0.4993, 0.3337, 0.0568], ["Si", 0.6659, 0.6659, 0.0555], ["Si", 0.8339, 0.0014, 0.0557], ["Si", 0.6673, 0.1665, 0.0574], ["Si", 0.8338, 0.5009, 0.0575], ["Si", 0.0008, 0.8337, 0.0549], ["Si", 0.9999, 0.3333, 0.0561], ["C", 0.1667, 0.5, 0.0703], ["C", 0.3333, 0.8333, 0.0703], ["C", 0.1667, 1.0, 0.0703], ["C", 0.3333, 0.3333, 0.0703], ["C", 0.5, 0.6667, 0.0703], ["C", 0.5, 0.1667, 0.0703], ["C", 0.6667, 0.5, 0.0703], ["C", 0.8333, 0.8333, 0.0703], ["C", 0.6667, 1.0, 0.0703], ["C", 0.8333, 0.3333, 0.0703], ["C", 0.0, 0.6667, 0.0703], ["C", 0.0, 0.1667, 0.0703], ["Si", 0.1667, 0.5, 0.1126], ["Si", 0.3333, 0.8333, 0.1126], ["Si", 0.1667, 1.0, 0.1126], ["Si", 0.3333, 0.3333, 0.1126], ["Si", 0.5, 0.6667, 0.1126], ["Si", 0.5, 0.1667, 0.1126], ["Si", 0.6667, 0.5, 0.1126], ["Si", 0.8333, 0.8333, 0.1126], ["Si", 0.6667, 1.0, 0.1126], ["Si", 0.8333, 0.3333, 0.1126], ["Si", 0.0, 0.6667, 0.1126], ["Si", 0.0, 0.1667, 0.1126], ["C", 0.1667, 0.6667, 0.1267], ["C", 0.3333, 0.0, 0.1267], ["C", 0.1667, 0.1667, 0.1267], ["C", 0.3333, 0.5, 0.1267], ["C", 0.5, 0.8333, 0.1267], ["C", 0.5, 0.3333, 0.1267], ["C", 0.6667, 0.6667, 0.1267], ["C", 0.8333, 0.0, 0.1267], ["C", 0.6667, 0.1667, 0.1267], ["C", 0.8333, 0.5, 0.1267], ["C", 0.0, 0.8333, 0.1267], ["C", 0.0, 0.3333, 0.1267], ["Si", 0.1667, 0.6667, 0.1689], ["Si", 0.3333, 0.0, 0.1689], ["Si", 0.1667, 0.1667, 0.1689], ["Si", 0.3333, 0.5, 0.1689], ["Si", 0.5, 0.8333, 0.1689], ["Si", 0.5, 0.3333, 0.1689], ["Si", 0.6667, 0.6667, 0.1689], ["Si", 0.8333, 0.0, 0.1689], ["Si", 0.6667, 0.1667, 0.1689], ["Si", 0.8333, 0.5, 0.1689], ["Si", 0.0, 0.8333, 0.1689], ["Si", 0.0, 0.3333, 0.1689], ["C", 1.0, 0.5, 0.1829], ["C", 0.1667, 0.8333, 0.1829], ["C", 0.0, 0.0, 0.1829], ["C", 0.1667, 0.3333, 0.1829], ["C", 0.3333, 0.6667, 0.1829], ["C", 0.3333, 0.1667, 0.1829], ["C", 0.5, 0.5, 0.1829], ["C", 0.6667, 0.8333, 0.1829], ["C", 0.5, 1.0, 0.1829], ["C", 0.6667, 0.3333, 0.1829], ["C", 0.8333, 0.6667, 0.1829], ["C", 0.8333, 0.1667, 0.1829], ["Si", 1.0, 0.5, 0.2252], ["Si", 0.1667, 0.8333, 0.2252], ["Si", 0.0, 0.0, 0.2252], ["Si", 0.1667, 0.3333, 0.2252], ["Si", 0.3333, 0.6667, 0.2252], ["Si", 0.3333, 0.1667, 0.2252], ["Si", 0.5, 0.5, 0.2252], ["Si", 0.6667, 0.8333, 0.2252], ["Si", 0.5, 1.0, 0.2252], ["Si", 0.6667, 0.3333, 0.2252], ["Si", 0.8333, 0.6667, 0.2252], ["Si", 0.8333, 0.1667, 0.2252], ["C", 0.1667, 0.6667, 0.2393], ["C", 0.3333, 0.0, 0.2393], ["C", 0.1667, 0.1667, 0.2393], ["C", 0.3333, 0.5, 0.2393], ["C", 0.5, 0.8333, 0.2393], ["C", 0.5, 0.3333, 0.2393], ["C", 0.6667, 0.6667, 0.2393], ["C", 0.8333, 0.0, 0.2393], ["C", 0.6667, 0.1667, 0.2393], ["C", 0.8333, 0.5, 0.2393], ["C", 0.0, 0.8333, 0.2393], ["C", 0.0, 0.3333, 0.2393], ["H", 0.1667, 0.6667, 0.2632], ["H", 0.3333, 0.0, 0.2632], ["H", 0.1667, 0.1667, 0.2632], ["H", 0.3333, 0.5, 0.2632], ["H", 0.5, 0.8333, 0.2632], ["H", 0.5, 0.3333, 0.2632], ["H", 0.6667, 0.6667, 0.2632], ["H", 0.8333, 0.0, 0.2632], ["H", 0.6667, 0.1667, 0.2632], ["H", 0.8333, 0.5, 0.2632], ["H", 0.0, 0.8333, 0.2632], ["H", 0.0, 0.3333, 0.2632], ["O", 0.8764, 0.5794, 0.7061], ["O", 0.7454, 0.4992, 0.7591], ["O", 0.1265, 0.9415, 0.8841], ["O", 0.5083, 0.0508, 0.7465], ["O", 0.8247, 0.9928, 0.6969], ["O", 0.4756, 0.0731, 0.8266], ["O", 0.7347, 0.2543, 0.8083], ["O", 0.8227, 0.2034, 0.962], ["O", 0.5666, 0.6698, 0.9242], ["Si", 0.4542, 0.0913, 0.9431], ["Si", 0.9145, 0.5777, 0.9426], ["O", 0.9869, 0.0398, 0.6492], ["O", 0.0057, 0.7138, 0.9211], ["O", 0.8263, 0.9975, 0.8613], ["O", 0.5252, 0.2887, 0.7299], ["Ge", 0.0729, 0.1716, 0.9361], ["O", 0.3788, 0.1617, 0.9645], ["Si", 0.2542, 0.5397, 0.8926], ["Si", 0.4337, 0.6015, 0.6738], ["O", 0.5022, 0.0099, 0.9675], ["O", 0.1925, 0.8704, 0.65], ["O", 0.9198, 0.7011, 0.8654], ["Ge", 0.0242, 0.6978, 0.836], ["Si", 0.1147, 0.3097, 0.7794], ["Si", 0.8924, 0.8077, 0.7845], ["O", 0.3221, 0.8723, 0.7861], ["O", 0.6647, 0.3153, 0.6487], ["O", 0.9328, 0.7111, 0.8061], ["O", 0.9842, 0.1823, 0.9029], ["Si", 0.1813, 0.6212, 0.7303], ["O", 0.1376, 0.4181, 0.8692], ["Si", 0.4942, 0.3634, 0.8686], ["O", 0.9271, 0.2356, 0.8389], ["O", 0.1719, 0.3731, 0.6494], ["Si", 0.3342, 0.4621, 0.7358], ["O", 0.5283, 0.3057, 0.7902], ["O", 0.1384, 0.3158, 0.9619], ["O", 0.9922, 0.2609, 0.69], ["Si", 0.4118, 0.8837, 0.7556], ["O", 0.6081, 0.3441, 0.8476], ["O", 0.0958, 0.1295, 0.8507], ["O", 0.472, 0.4739, 0.7546], ["Si", 0.1178, 0.0876, 0.8164], ["O", 0.3111, 0.1562, 0.6505], ["O", 0.2146, 0.8051, 0.8391], ["Si", 0.315, 0.9441, 0.8167], ["O", 0.7241, 0.7659, 0.7857], ["O", 0.5037, 0.7171, 0.8187], ["O", 0.4754, 0.464, 0.9619], ["Si", 0.7515, 0.8699, 0.8852], ["O", 0.0462, 0.8487, 0.6934], ["Ge", 0.0692, 0.4299, 0.8343], ["O", 0.1839, 0.6106, 0.9148], ["O", 0.3105, 0.6342, 0.9673], ["Si", 0.8971, 0.6069, 0.7416], ["O", 0.6514, 0.7266, 0.8664], ["Si", 0.4999, 0.1362, 0.7168], ["O", 0.5372, 0.7475, 0.6939], ["Si", 0.5699, 0.3946, 0.758], ["O", 0.975, 0.5169, 0.8395], ["O", 0.9929, 0.4736, 0.6507], ["O", 0.4279, 0.823, 0.9283], ["O", 0.219, 0.17, 0.9205], ["Si", 0.9869, 0.1063, 0.6831], ["O", 0.0061, 0.5374, 0.9665], ["Si", 0.4961, 0.6417, 0.8502], ["O", 0.1873, 0.24, 0.8002], ["O", 0.5394, 0.4253, 0.9033], ["O", 0.6527, 0.8571, 0.9651], ["O", 0.6403, 0.166, 0.6969], ["Si", 0.6156, 0.8256, 0.7932], ["O", 0.3569, 0.4773, 0.7001], ["Si", 0.6572, 0.168, 0.6613], ["O", 0.6905, 0.8463, 0.6481], ["O", 0.3409, 0.0129, 0.9165], ["O", 0.3469, 0.0444, 0.7015], ["O", 0.8223, 0.6316, 0.963], ["O", 0.9371, 0.216, 0.7808], ["O", 0.1523, 0.4557, 0.8002], ["O", 0.76, 0.7267, 0.6941], ["Si", 0.2629, 0.0832, 0.8974], ["O", 0.5169, 0.0228, 0.6481], ["Ge", 0.202, 0.0083, 0.6775], ["O", 0.211, 0.8124, 0.963], ["Si", 0.8143, 0.1615, 0.8063], ["O", 0.5037, 0.5321, 0.6511], ["O", 0.3129, 0.4563, 0.9136], ["Si", 0.9806, 0.8002, 0.8944], ["O", 0.0351, 0.5837, 0.7497], ["Si", 0.7459, 0.2814, 0.9431], ["O", 0.8669, 0.8489, 0.905], ["O", 0.9323, 0.7702, 0.7523], ["Si", 0.9715, 0.1481, 0.8668], ["Si", 0.0749, 0.4139, 0.6724], ["O", 0.526, 0.8305, 0.7651], ["O", 0.1822, 0.3178, 0.7471], ["Si", 0.5765, 0.8211, 0.9329], ["Si", 0.5821, 0.2449, 0.8175], ["O", 0.1313, 0.1151, 0.6963], ["O", 0.799, 0.1638, 0.648], ["O", 0.2252, 0.027, 0.8159], ["O", 0.6048, 0.1771, 0.9239], ["O", 0.9915, 0.0193, 0.9605], ["O", 0.3466, 0.6568, 0.6517], ["O", 0.3794, 0.6587, 0.8712], ["O", 0.1403, 0.5394, 0.6984], ["O", 0.2912, 0.7951, 0.7304], ["O", 0.3626, 0.1982, 0.8724], ["O", 0.8415, 0.427, 0.9235], ["Si", 0.27, 0.7208, 0.9427], ["Si", 0.4728, 0.4969, 0.9263], ["O", 0.4501, 0.4709, 0.851], ["O", 0.6771, 0.3388, 0.9685], ["O", 0.8641, 0.6641, 0.6493], ["O", 0.2881, 0.5772, 0.7481], ["Si", 0.7069, 0.8361, 0.6838], ["Si", 0.8969, 0.7106, 0.684], ["O", 0.7079, 0.9914, 0.8071], ["O", 0.9737, 0.9716, 0.7987], ["O", 0.6812, 0.9337, 0.9083]]}, "structure_after_r2scan": {"lattice_angstrom": [[9.228, 5.328, 0.0], [-9.228, 5.328, 0.0], [0.0, 0.0, 44.722]], "sites_fractional": [["Si", 0.998, 0.4967, 0.6137], ["Si", 0.171, 0.8423, 0.6141], ["Si", 0.9976, 0.0102, 0.6129], ["Si", 0.1678, 0.3402, 0.6124], ["Si", 0.3352, 0.6667, 0.6143], ["Si", 0.3286, 0.1652, 0.6142], ["Si", 0.501, 0.506, 0.6137], ["Si", 0.6711, 0.8364, 0.612], ["Si", 0.499, 0.0024, 0.6111], ["Si", 0.6649, 0.3338, 0.6119], ["Si", 0.8398, 0.6692, 0.6134], ["Si", 0.8268, 0.1668, 0.6108], ["C", 0.1667, 0.6685, 0.6013], ["C", 0.3341, 0.0034, 0.5979], ["C", 0.1666, 0.1721, 0.5991], ["C", 0.3352, 0.5034, 0.5984], ["C", 0.5003, 0.8336, 0.5996], ["C", 0.4977, 0.3361, 0.6006], ["C", 0.6706, 0.6681, 0.5994], ["C", 0.8316, 0.0032, 0.5976], ["C", 0.6641, 0.1688, 0.5964], ["C", 0.8342, 0.5008, 0.5992], ["C", 0.0016, 0.8407, 0.6], ["C", 0.9981, 0.3328, 0.5983], ["Si", 0.1668, 0.667, 0.5577], ["Si", 0.3334, 0.0008, 0.5564], ["Si", 0.1667, 0.1676, 0.5569], ["Si", 0.3338, 0.5005, 0.5566], ["Si", 0.4996, 0.8328, 0.5569], ["Si", 0.499, 0.3336, 0.5573], ["Si", 0.6675, 0.6665, 0.5569], ["Si", 0.8331, 0.0005, 0.556], ["Si", 0.6661, 0.167, 0.5555], ["Si", 0.8337, 0.4999, 0.5568], ["Si", 0.0003, 0.835, 0.5573], ["Si", 0.9995, 0.3329, 0.5564], ["C", 0.1667, 0.5, 0.5425], ["C", 0.3333, 0.8333, 0.5425], ["C", 0.1667, 1.0, 0.5425], ["C", 0.3333, 0.3333, 0.5425], ["C", 0.5, 0.6667, 0.5425], ["C", 0.5, 0.1667, 0.5425], ["C", 0.6667, 0.5, 0.5425], ["C", 0.8333, 0.8333, 0.5425], ["C", 0.6667, 1.0, 0.5425], ["C", 0.8333, 0.3333, 0.5425], ["C", 0.0, 0.6667, 0.5425], ["C", 0.0, 0.1667, 0.5425], ["Si", 0.1667, 0.5, 0.5002], ["Si", 0.3333, 0.8333, 0.5002], ["Si", 0.1667, 1.0, 0.5002], ["Si", 0.3333, 0.3333, 0.5002], ["Si", 0.5, 0.6667, 0.5002], ["Si", 0.5, 0.1667, 0.5002], ["Si", 0.6667, 0.5, 0.5002], ["Si", 0.8333, 0.8333, 0.5002], ["Si", 0.6667, 1.0, 0.5002], ["Si", 0.8333, 0.3333, 0.5002], ["Si", 0.0, 0.6667, 0.5002], ["Si", 0.0, 0.1667, 0.5002], ["C", 0.1667, 0.6667, 0.4861], ["C", 0.3333, 0.0, 0.4861], ["C", 0.1667, 0.1667, 0.4861], ["C", 0.3333, 0.5, 0.4861], ["C", 0.5, 0.8333, 0.4861], ["C", 0.5, 0.3333, 0.4861], ["C", 0.6667, 0.6667, 0.4861], ["C", 0.8333, 0.0, 0.4861], ["C", 0.6667, 0.1667, 0.4861], ["C", 0.8333, 0.5, 0.4861], ["C", 0.0, 0.8333, 0.4861], ["C", 0.0, 0.3333, 0.4861], ["Si", 0.1667, 0.6667, 0.4439], ["Si", 0.3333, 0.0, 0.4439], ["Si", 0.1667, 0.1667, 0.4439], ["Si", 0.3333, 0.5, 0.4439], ["Si", 0.5, 0.8333, 0.4439], ["Si", 0.5, 0.3333, 0.4439], ["Si", 0.6667, 0.6667, 0.4439], ["Si", 0.8333, 0.0, 0.4439], ["Si", 0.6667, 0.1667, 0.4439], ["Si", 0.8333, 0.5, 0.4439], ["Si", 0.0, 0.8333, 0.4439], ["Si", 0.0, 0.3333, 0.4439], ["C", 1.0, 0.5, 0.4299], ["C", 0.1667, 0.8333, 0.4299], ["C", 0.0, 0.0, 0.4299], ["C", 0.1667, 0.3333, 0.4299], ["C", 0.3333, 0.6667, 0.4299], ["C", 0.3333, 0.1667, 0.4299], ["C", 0.5, 0.5, 0.4299], ["C", 0.6667, 0.8333, 0.4299], ["C", 0.5, 1.0, 0.4299], ["C", 0.6667, 0.3333, 0.4299], ["C", 0.8333, 0.6667, 0.4299], ["C", 0.8333, 0.1667, 0.4299], ["Si", 1.0, 0.5, 0.3876], ["Si", 0.1667, 0.8333, 0.3876], ["Si", 0.0, 0.0, 0.3876], ["Si", 0.1667, 0.3333, 0.3876], ["Si", 0.3333, 0.6667, 0.3876], ["Si", 0.3333, 0.1667, 0.3876], ["Si", 0.5, 0.5, 0.3876], ["Si", 0.6667, 0.8333, 0.3876], ["Si", 0.5, 1.0, 0.3876], ["Si", 0.6667, 0.3333, 0.3876], ["Si", 0.8333, 0.6667, 0.3876], ["Si", 0.8333, 0.1667, 0.3876], ["C", 0.1667, 0.6667, 0.3735], ["C", 0.3333, 0.0, 0.3735], ["C", 0.1667, 0.1667, 0.3735], ["C", 0.3333, 0.5, 0.3735], ["C", 0.5, 0.8333, 0.3735], ["C", 0.5, 0.3333, 0.3735], ["C", 0.6667, 0.6667, 0.3735], ["C", 0.8333, 0.0, 0.3735], ["C", 0.6667, 0.1667, 0.3735], ["C", 0.8333, 0.5, 0.3735], ["C", 0.0, 0.8333, 0.3735], ["C", 0.0, 0.3333, 0.3735], ["H", 0.1667, 0.6667, 0.3495], ["H", 0.3333, 0.0, 0.3495], ["H", 0.1667, 0.1667, 0.3495], ["H", 0.3333, 0.5, 0.3495], ["H", 0.5, 0.8333, 0.3495], ["H", 0.5, 0.3333, 0.3495], ["H", 0.6667, 0.6667, 0.3495], ["H", 0.8333, 0.0, 0.3495], ["H", 0.6667, 0.1667, 0.3495], ["H", 0.8333, 0.5, 0.3495], ["H", 0.0, 0.8333, 0.3495], ["H", 0.0, 0.3333, 0.3495], ["Si", 0.0016, 0.5036, 0.0026], ["Si", 0.1765, 0.8276, 0.9989], ["Si", 0.9991, 0.0005, 0.9968], ["Si", 0.1609, 0.3269, 0.9981], ["Si", 0.3306, 0.6583, 0.0026], ["Si", 0.3408, 0.1631, 0.9995], ["Si", 0.4941, 0.4907, 0.9978], ["Si", 0.664, 0.8347, 0.9994], ["Si", 0.4997, 0.9988, 0.003], ["Si", 0.6672, 0.333, 0.004], ["Si", 0.8301, 0.659, 0.999], ["Si", 0.8294, 0.172, 0.9985], ["C", 0.1686, 0.6646, 0.0162], ["C", 0.3318, 0.9963, 0.0151], ["C", 0.1687, 0.1635, 0.0116], ["C", 0.3304, 0.4911, 0.0135], ["C", 0.498, 0.8297, 0.0147], ["C", 0.4993, 0.3322, 0.0147], ["C", 0.6636, 0.6639, 0.0113], ["C", 0.8337, 0.0026, 0.0119], ["C", 0.6665, 0.1651, 0.0158], ["C", 0.8339, 0.5, 0.0162], ["C", 0.0023, 0.8313, 0.0098], ["C", 0.999, 0.3328, 0.0133], ["Si", 0.1671, 0.6669, 0.0573], ["Si", 0.3323, 0.999, 0.0567], ["Si", 0.1672, 0.166, 0.0553], ["Si", 0.3325, 0.4974, 0.0561], ["Si", 0.4997, 0.8326, 0.0567], ["Si", 0.4992, 0.3334, 0.0566], ["Si", 0.6656, 0.6656, 0.0553], ["Si", 0.8336, 0.0011, 0.0554], ["Si", 0.6673, 0.1662, 0.0572], ["Si", 0.8336, 0.5004, 0.0573], ["Si", 0.0009, 0.8333, 0.0549], ["Si", 0.9997, 0.3329, 0.056], ["C", 0.1667, 0.5, 0.0703], ["C", 0.3333, 0.8333, 0.0703], ["C", 0.1667, 1.0, 0.0703], ["C", 0.3333, 0.3333, 0.0703], ["C", 0.5, 0.6667, 0.0703], ["C", 0.5, 0.1667, 0.0703], ["C", 0.6667, 0.5, 0.0703], ["C", 0.8333, 0.8333, 0.0703], ["C", 0.6667, 1.0, 0.0703], ["C", 0.8333, 0.3333, 0.0703], ["C", 0.0, 0.6667, 0.0703], ["C", 0.0, 0.1667, 0.0703], ["Si", 0.1667, 0.5, 0.1126], ["Si", 0.3333, 0.8333, 0.1126], ["Si", 0.1667, 1.0, 0.1126], ["Si", 0.3333, 0.3333, 0.1126], ["Si", 0.5, 0.6667, 0.1126], ["Si", 0.5, 0.1667, 0.1126], ["Si", 0.6667, 0.5, 0.1126], ["Si", 0.8333, 0.8333, 0.1126], ["Si", 0.6667, 1.0, 0.1126], ["Si", 0.8333, 0.3333, 0.1126], ["Si", 0.0, 0.6667, 0.1126], ["Si", 0.0, 0.1667, 0.1126], ["C", 0.1667, 0.6667, 0.1267], ["C", 0.3333, 0.0, 0.1267], ["C", 0.1667, 0.1667, 0.1267], ["C", 0.3333, 0.5, 0.1267], ["C", 0.5, 0.8333, 0.1267], ["C", 0.5, 0.3333, 0.1267], ["C", 0.6667, 0.6667, 0.1267], ["C", 0.8333, 0.0, 0.1267], ["C", 0.6667, 0.1667, 0.1267], ["C", 0.8333, 0.5, 0.1267], ["C", 0.0, 0.8333, 0.1267], ["C", 0.0, 0.3333, 0.1267], ["Si", 0.1667, 0.6667, 0.1689], ["Si", 0.3333, 0.0, 0.1689], ["Si", 0.1667, 0.1667, 0.1689], ["Si", 0.3333, 0.5, 0.1689], ["Si", 0.5, 0.8333, 0.1689], ["Si", 0.5, 0.3333, 0.1689], ["Si", 0.6667, 0.6667, 0.1689], ["Si", 0.8333, 0.0, 0.1689], ["Si", 0.6667, 0.1667, 0.1689], ["Si", 0.8333, 0.5, 0.1689], ["Si", 0.0, 0.8333, 0.1689], ["Si", 0.0, 0.3333, 0.1689], ["C", 1.0, 0.5, 0.1829], ["C", 0.1667, 0.8333, 0.1829], ["C", 0.0, 0.0, 0.1829], ["C", 0.1667, 0.3333, 0.1829], ["C", 0.3333, 0.6667, 0.1829], ["C", 0.3333, 0.1667, 0.1829], ["C", 0.5, 0.5, 0.1829], ["C", 0.6667, 0.8333, 0.1829], ["C", 0.5, 1.0, 0.1829], ["C", 0.6667, 0.3333, 0.1829], ["C", 0.8333, 0.6667, 0.1829], ["C", 0.8333, 0.1667, 0.1829], ["Si", 1.0, 0.5, 0.2252], ["Si", 0.1667, 0.8333, 0.2252], ["Si", 0.0, 0.0, 0.2252], ["Si", 0.1667, 0.3333, 0.2252], ["Si", 0.3333, 0.6667, 0.2252], ["Si", 0.3333, 0.1667, 0.2252], ["Si", 0.5, 0.5, 0.2252], ["Si", 0.6667, 0.8333, 0.2252], ["Si", 0.5, 1.0, 0.2252], ["Si", 0.6667, 0.3333, 0.2252], ["Si", 0.8333, 0.6667, 0.2252], ["Si", 0.8333, 0.1667, 0.2252], ["C", 0.1667, 0.6667, 0.2393], ["C", 0.3333, 0.0, 0.2393], ["C", 0.1667, 0.1667, 0.2393], ["C", 0.3333, 0.5, 0.2393], ["C", 0.5, 0.8333, 0.2393], ["C", 0.5, 0.3333, 0.2393], ["C", 0.6667, 0.6667, 0.2393], ["C", 0.8333, 0.0, 0.2393], ["C", 0.6667, 0.1667, 0.2393], ["C", 0.8333, 0.5, 0.2393], ["C", 0.0, 0.8333, 0.2393], ["C", 0.0, 0.3333, 0.2393], ["H", 0.1667, 0.6667, 0.2632], ["H", 0.3333, 0.0, 0.2632], ["H", 0.1667, 0.1667, 0.2632], ["H", 0.3333, 0.5, 0.2632], ["H", 0.5, 0.8333, 0.2632], ["H", 0.5, 0.3333, 0.2632], ["H", 0.6667, 0.6667, 0.2632], ["H", 0.8333, 0.0, 0.2632], ["H", 0.6667, 0.1667, 0.2632], ["H", 0.8333, 0.5, 0.2632], ["H", 0.0, 0.8333, 0.2632], ["H", 0.0, 0.3333, 0.2632], ["O", 0.8755, 0.5755, 0.7066], ["O", 0.7401, 0.4878, 0.759], ["O", 0.1169, 0.9308, 0.883], ["O", 0.5049, 0.0409, 0.7454], ["O", 0.824, 0.9871, 0.6965], ["O", 0.4655, 0.0577, 0.8256], ["O", 0.7254, 0.2339, 0.8074], ["O", 0.82, 0.2008, 0.9613], ["O", 0.5607, 0.6598, 0.9222], ["Si", 0.451, 0.0877, 0.9427], ["Si", 0.9166, 0.574, 0.9435], ["O", 0.9866, 0.036, 0.6488], ["O", 0.0177, 0.7151, 0.924], ["O", 0.8435, 0.9685, 0.8595], ["O", 0.5221, 0.28, 0.7292], ["Ge", 0.0718, 0.1655, 0.9357], ["O", 0.3737, 0.157, 0.9637], ["Si", 0.2511, 0.5391, 0.8923], ["Si", 0.4317, 0.597, 0.6732], ["O", 0.5027, 0.0094, 0.9669], ["O", 0.1897, 0.8661, 0.6496], ["O", 0.9486, 0.6564, 0.8694], ["Ge", 0.0216, 0.6748, 0.8341], ["Si", 0.119, 0.2887, 0.7792], ["Si", 0.8834, 0.7948, 0.7862], ["O", 0.3128, 0.8647, 0.7843], ["O", 0.6634, 0.3116, 0.6483], ["O", 0.9052, 0.7058, 0.8132], ["O", 0.9818, 0.1683, 0.9016], ["Si", 0.1778, 0.61, 0.7301], ["O", 0.1201, 0.4262, 0.8705], ["Si", 0.4852, 0.3484, 0.8676], ["O", 0.9137, 0.2179, 0.8407], ["O", 0.1701, 0.3689, 0.6488], ["Si", 0.3308, 0.4541, 0.7352], ["O", 0.5237, 0.2911, 0.7896], ["O", 0.1358, 0.3102, 0.9612], ["O", 0.9906, 0.2547, 0.6893], ["Si", 0.4058, 0.8747, 0.7545], ["O", 0.6005, 0.3293, 0.8469], ["O", 0.1039, 0.1428, 0.8472], ["O", 0.4654, 0.4603, 0.7543], ["Si", 0.1148, 0.0715, 0.8151], ["O", 0.3087, 0.151, 0.65], ["O", 0.213, 0.7758, 0.8368], ["Si", 0.307, 0.9242, 0.8164], ["O", 0.7163, 0.7544, 0.7832], ["O", 0.4938, 0.6975, 0.8166], ["O", 0.4707, 0.459, 0.9612], ["Si", 0.7502, 0.8416, 0.883], ["O", 0.0439, 0.8435, 0.6932], ["Ge", 0.0632, 0.4115, 0.8337], ["O", 0.1919, 0.6187, 0.9145], ["O", 0.3169, 0.6362, 0.9665], ["Si", 0.8946, 0.5946, 0.7422], ["O", 0.6456, 0.7055, 0.8629], ["Si", 0.4979, 0.1283, 0.716], ["O", 0.5352, 0.7428, 0.6934], ["Si", 0.5645, 0.3824, 0.7577], ["O", 0.9706, 0.4974, 0.8245], ["O", 0.9928, 0.4703, 0.6502], ["O", 0.4368, 0.826, 0.9271], ["O", 0.2156, 0.1634, 0.9189], ["Si", 0.9863, 0.1006, 0.6827], ["O", 0.0082, 0.5327, 0.9666], ["Si", 0.4867, 0.6228, 0.8482], ["O", 0.1965, 0.205, 0.7931], ["O", 0.528, 0.4131, 0.9022], ["O", 0.6565, 0.8524, 0.9635], ["O", 0.6395, 0.1608, 0.6964], ["Si", 0.6078, 0.8119, 0.7923], ["O", 0.3562, 0.4728, 0.6997], ["Si", 0.6568, 0.1649, 0.6608], ["O", 0.6906, 0.8416, 0.6478], ["O", 0.3371, 0.0051, 0.9161], ["O", 0.3457, 0.036, 0.7006], ["O", 0.8209, 0.6266, 0.9628], ["O", 0.9405, 0.2042, 0.783], ["O", 0.1704, 0.423, 0.8039], ["O", 0.7568, 0.7204, 0.6943], ["Si", 0.256, 0.071, 0.8966], ["O", 0.5166, 0.0207, 0.6475], ["Ge", 0.2006, 0.0029, 0.6767], ["O", 0.2187, 0.8146, 0.9631], ["Si", 0.8095, 0.1453, 0.8068], ["O", 0.5019, 0.5286, 0.6505], ["O", 0.3053, 0.4486, 0.9125], ["Si", 0.9855, 0.7771, 0.8943], ["O", 0.0307, 0.5677, 0.7497], ["Si", 0.7424, 0.279, 0.9429], ["O", 0.8524, 0.8013, 0.9021], ["O", 0.9382, 0.7556, 0.756], ["Si", 0.969, 0.1299, 0.8659], ["Si", 0.0724, 0.4075, 0.6717], ["O", 0.5205, 0.8232, 0.7645], ["O", 0.1747, 0.3119, 0.7455], ["Si", 0.5812, 0.8153, 0.9312], ["Si", 0.5755, 0.2291, 0.8169], ["O", 0.1311, 0.1099, 0.6959], ["O", 0.7984, 0.1613, 0.6474], ["O", 0.202, 0.9902, 0.8195], ["O", 0.6012, 0.1756, 0.9232], ["O", 0.9914, 0.0129, 0.9597], ["O", 0.3451, 0.6526, 0.6512], ["O", 0.3773, 0.6476, 0.8697], ["O", 0.1385, 0.5313, 0.6981], ["O", 0.2857, 0.7843, 0.7293], ["O", 0.3552, 0.1821, 0.8711], ["O", 0.8402, 0.4258, 0.9235], ["Si", 0.279, 0.7265, 0.9425], ["Si", 0.4647, 0.4872, 0.9255], ["O", 0.4376, 0.4512, 0.8491], ["O", 0.673, 0.3353, 0.968], ["O", 0.8623, 0.6612, 0.6493], ["O", 0.2876, 0.5705, 0.748], ["Si", 0.705, 0.8306, 0.6835], ["Si", 0.8946, 0.7055, 0.6842], ["O", 0.7027, 0.9749, 0.8075], ["O", 0.9653, 0.9613, 0.7984], ["O", 0.6872, 0.9168, 0.9052]]}, "definitions": "The barrier for holes is the channel's valence edge less the insulator's, and that for electrons is the insulator's conduction edge less the channel's. By our own rule, the glass's valence edge passes over one filled level for every 20 anions, which in oxides usually puts it 0.2 to 0.7 eV under the highest, and with nitrogen can put it further. Its conduction edge passes over up to as many empty levels that are spread over fewer than ten atoms.", "run_times": ["r²SCAN and HSE06 on the channel's crystal (8 atoms): 8 s on 16 vCPUs (Intel Xeon).", "melt, quench and vibrations of the glass with PET-MAD, 6 runs (117 atoms): 914 to 1,904 s each on 4 vCPUs (AMD EPYC, Intel Xeon).", "r²SCAN relaxation of the glass in the DFT code, 6 runs (117 atoms): 102 to 720 s each on 16 vCPUs (AMD EPYC, Intel Xeon).", "levels of the glass in the DFT code, once with HSE06 and twice with dielectric-dependent PBE0, 6 runs (117 atoms): 226 to 558 s each on 16 vCPUs (AMD EPYC, Intel Xeon).", "melt and quench of the insulator on the channel with PET-MAD, 10 runs (288 atoms): 1,011 to 1,777 s each on 16 vCPUs (AMD EPYC).", "r²SCAN relaxation of the stack in the DFT code, 10 runs (384 atoms): 192 to 573 s each on 16 vCPUs (Intel Xeon)."]}